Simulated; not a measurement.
{"formula": "Mn5Fe4O12", "space_group": "P-1", "property": "electric field gradients and quadrupole couplings", "method": {"name": "r²SCAN+U (U = 1.7 eV on Mn and 2.5 eV on Fe)", "program": "dft", "known_error": "In our tests on 74 crystals, none a known magnet or with a U, 83 quadrupole couplings lay typically 10% from the measured ones, but small ones can be far off, and in four salts with nearly degenerate d orbitals Fe's Mössbauer splittings were mostly 1.6 to 3 times too large."}, "notes": ["The gradients are for atoms at rest. Vzz is the tensor's principal value of largest size. A coupling is the size of eQVzz/h, for the isotope's tabulated quadrupole moment Q (Stone, IAEA, INDC(NDS)-0833, 2021). A site's number counts its element's sites in the structure's order.", "The gradients are those of the magnetic state, whose order, uneven filling of the orbitals or slight distortion can give a site a gradient or an asymmetry that the structure's symmetry forbids. Where it makes a site's atoms differ, the largest is given. An NQR line leaves out the hyperfine field of that order, which would split it.", "The remaining notes are on the crystal's structure and ground state.", "In our tests on oxides, the gap in r²SCAN with a U missed measured ones by 0.5 eV on average, and was about as often too wide as too narrow.", "r²SCAN+U can choose the wrong magnetic order, or give one to a crystal that really has none."], "caution": "Some of these results are doubtful; see the notes after them.", "values": {"sites": {"Mn1": {"Vzz_1e21_V_per_m2": 2.76, "asymmetry": 0.82, "Vzz_axis": "at 70° to its shortest bond (to O)", "isotope": "55Mn", "quadrupole_coupling_size_MHz": 22.0, "highest_NQR_line_MHz": 6.0}, "Mn2": {"Vzz_1e21_V_per_m2": 2.41, "asymmetry": 0.42, "Vzz_axis": "at 69° to its shortest bond (to O)", "isotope": "55Mn", "quadrupole_coupling_size_MHz": 19.2, "highest_NQR_line_MHz": 5.58}, "Mn3": {"Vzz_1e21_V_per_m2": 1.18, "asymmetry": 0.55, "Vzz_axis": "at 89° to its shortest bond (to O)", "isotope": "55Mn", "quadrupole_coupling_size_MHz": 9.39, "highest_NQR_line_MHz": 2.68}, "Mn4": {"Vzz_1e21_V_per_m2": -2.56, "asymmetry": 0.79, "Vzz_axis": "at 80° to its shortest bond (to O)", "isotope": "55Mn", "quadrupole_coupling_size_MHz": 20.4, "highest_NQR_line_MHz": 5.6}, "Mn5": {"Vzz_1e21_V_per_m2": -0.48, "asymmetry": 0.36, "Vzz_axis": "at 12° to its shortest bond (to O)", "isotope": "55Mn", "quadrupole_coupling_size_MHz": 3.85, "highest_NQR_line_MHz": 1.13}, "Mn6": {"Vzz_1e21_V_per_m2": 0.83, "asymmetry": 0.57, "Vzz_axis": "at 86° to its shortest bond (to O)", "isotope": "55Mn", "quadrupole_coupling_size_MHz": 6.65, "highest_NQR_line_MHz": 1.89}, "Fe1": {"Vzz_1e21_V_per_m2": -4.7, "asymmetry": 0.29}, "Fe2": {"Vzz_1e21_V_per_m2": -4.14, "asymmetry": 0.76}, "Fe3": {"Vzz_1e21_V_per_m2": -4.36, "asymmetry": 0.53}, "Fe4": {"Vzz_1e21_V_per_m2": -2.72, "asymmetry": 0.72}, "Fe5": {"Vzz_1e21_V_per_m2": -4.55, "asymmetry": 0.83}, "O1": {"Vzz_1e21_V_per_m2": 2.18, "asymmetry": 0.53, "isotope": "17O", "quadrupole_coupling_size_MHz": 1.35, "highest_NQR_line_MHz": 0.385}, "O2": {"Vzz_1e21_V_per_m2": 1.01, "asymmetry": 0.99, "isotope": "17O", "quadrupole_coupling_size_MHz": 0.623, "highest_NQR_line_MHz": 0.165}, "O3": {"Vzz_1e21_V_per_m2": 1.9, "asymmetry": 0.87, "isotope": "17O", "quadrupole_coupling_size_MHz": 1.18, "highest_NQR_line_MHz": 0.318}, "O4": {"Vzz_1e21_V_per_m2": 2.19, "asymmetry": 0.45, "isotope": "17O", "quadrupole_coupling_size_MHz": 1.36, "highest_NQR_line_MHz": 0.393}, "O5": {"Vzz_1e21_V_per_m2": 3.04, "asymmetry": 0.7, "isotope": "17O", "quadrupole_coupling_size_MHz": 1.88, "highest_NQR_line_MHz": 0.523}, "O6": {"Vzz_1e21_V_per_m2": 1.11, "asymmetry": 0.05, "isotope": "17O", "quadrupole_coupling_size_MHz": 0.689, "highest_NQR_line_MHz": 0.206}, "O7": {"Vzz_1e21_V_per_m2": 3.07, "asymmetry": 0.6, "isotope": "17O", "quadrupole_coupling_size_MHz": 1.9, "highest_NQR_line_MHz": 0.536}, "O8": {"Vzz_1e21_V_per_m2": 1.81, "asymmetry": 0.84, "isotope": "17O", "quadrupole_coupling_size_MHz": 1.12, "highest_NQR_line_MHz": 0.304}, "O9": {"Vzz_1e21_V_per_m2": 2.17, "asymmetry": 0.56, "isotope": "17O", "quadrupole_coupling_size_MHz": 1.34, "highest_NQR_line_MHz": 0.382}, "O10": {"Vzz_1e21_V_per_m2": 1.07, "asymmetry": 0.8, "isotope": "17O", "quadrupole_coupling_size_MHz": 0.663, "highest_NQR_line_MHz": 0.181}, "O11": {"Vzz_1e21_V_per_m2": 1.01, "asymmetry": 0.17, "isotope": "17O", "quadrupole_coupling_size_MHz": 0.626, "highest_NQR_line_MHz": 0.187}, "O12": {"Vzz_1e21_V_per_m2": 2.13, "asymmetry": 0.55, "isotope": "17O", "quadrupole_coupling_size_MHz": 1.32, "highest_NQR_line_MHz": 0.375}}}, "structure": {"cell": {"a": 5.953, "b": 6.068, "c": 14.787, "alpha": 91.75, "beta": 90.39, "gamma": 118.72}, "sites": [["Mn", "1a", 0, 0, 0], ["Mn", "1e", 0.5, 0.5, 0], ["Mn", "2i", 0.1622, 0.3368, 0.5415], ["Mn", "2i", 0.1677, 0.8356, 0.6668], ["Mn", "2i", 0.1728, 0.3344, 0.7907], ["Mn", "2i", 0.4957, 0.0054, 0.8754], ["Fe", "1c", 0, 0.5, 0], ["Fe", "1f", 0.5, 0, 0.5], ["Fe", "2i", 0.1664, 0.3303, 0.1665], ["Fe", "2i", 0.3319, 0.1641, 0.3334], ["Fe", "2i", 0.3323, 0.664, 0.3332], ["O", "2i", 0.0076, 0.0336, 0.2542], ["O", "2i", 0.0276, 0.4986, 0.2495], ["O", "2i", 0.1356, 0.8203, 0.9251], ["O", "2i", 0.1564, 0.332, 0.4034], ["O", "2i", 0.1857, 0.3574, 0.9277], ["O", "2i", 0.1944, 0.8549, 0.4108], ["O", "2i", 0.2966, 0.1562, 0.082], ["O", "2i", 0.3238, 0.6275, 0.0807], ["O", "2i", 0.3426, 0.7046, 0.5877], ["O", "2i", 0.3633, 0.1716, 0.5827], ["O", "2i", 0.4699, 0.4724, 0.2559], ["O", "2i", 0.4918, 0.0031, 0.7371]], "relaxed_in": "r²SCAN+U (U = 1.7 eV on Mn and 2.5 eV on Fe)", "starting_structure": "a calculated one from the Materials Project"}, "ground_state": {"method": "r²SCAN+U", "program": "dft", "energy_above_hull_meV_per_atom": 8, "magnetic_order": "ferrimagnetic"}, "notes_on_the_results": {"notes": ["By Löwdin's projections, Mn1's d orbitals hold 5.04 electrons, and dxy + dx²−y² − (dxz + dyz)/2 − dz² is +0.20, with z along the axis of Vzz; Mn2's d orbitals hold 5.04 electrons, and dxy + dx²−y² − (dxz + dyz)/2 − dz² is +0.19, with z along the axis of Vzz; Mn4's d orbitals hold 5.03 electrons, and dxy + dx²−y² − (dxz + dyz)/2 − dz² is −0.33, with z along the axis of Vzz. These counts move charge from anions to cations, so they compare only between sites with like neighbours, and to about 0.03 electron. A positive imbalance makes Vzz more positive, but uneven p orbitals, which aren't counted, often outweigh it.", "Where the asymmetry is near 1, Vzz's sign and axis say little.", "The remaining notes are on the crystal's structure and ground state.", "The electrons with a U may settle in several states, and this is the lowest that a search found in this cell."]}, "run_times": {"this_property": ["r²SCAN+U single point with electric field gradients (42 atoms, 96 k-points, spin-polarised): 2.1 min on 16 vCPUs (AMD EPYC).", "r²SCAN+U single point (42 atoms, 96 k-points, spin-polarised): 5.0 min on 16 vCPUs (Intel Xeon).", "Together these used 1.9 vCPU-hours."]}}